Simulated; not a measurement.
{"formula": "LiNbS2", "space_group": "P6_3/mmc", "property": "Seebeck coefficient against doping and temperature", "of": {"carriers": "holes"}, "method": {"name": "Boltzmann equation at a constant relaxation time, on HSE06's bands with spin–orbit coupling, as our own script fitted them to its levels and r²SCAN's", "program": "The DFT code and BoltzTraP2 26.3.1", "known_error": "In our tests on 16 doped crystals with gaps under 1 eV in r²SCAN, it missed 66 measured coefficients by 20 μV/K in the median, and nine in ten by under 70. Our checks add no k-points between the lines that a note describes, so a value can occasionally be off by several times what they show, above all where many bands cross near an edge, as in a supercell."}, "notes": ["Each mass is that of one parabolic band with as many holes and the same conductivity or Seebeck coefficient.", "The values without an axis are for grains of all orientations side by side.", "While one sign of carrier conducts, the coefficient depends on how the relaxation time changes with energy, and not on its length. The second set of values has scattering in proportion to the density of states, which in doped crystals missed measurements by more, nearly always falling short, and sometimes had the wrong sign.", "Doping only moves the Fermi level in the static crystal's bands, which is crude at 10²¹ per cm³. Phonon drag and polarons are left out, and whether the crystal can be so doped or so heated isn't calculated."], "caution": "Some of these results are doubtful; see the notes after them.", "structure": {"cell": {"a": 3.371, "c": 12.891}, "sites": [["Li", "2a", 0, 0, 0], ["Nb", "2b", 0, 0, 0.25], ["S", "4f", "1/3", "2/3", 0.1281]], "relaxed_in": "r²SCAN", "starting_structure": "a measured one from the Crystallography Open Database"}, "values": {"net_doping_per_cm3": [1e+18, 1e+19, 1e+20, 1e+21], "seebeck_coefficient_microvolt_per_K": {"300 K": [414, 222, 73, null], "600 K": [505, 310, 135, null], "900 K": [551, 369, 187, 93]}, "seebeck_coefficient_with_scattering_by_density_of_states_microvolt_per_K": {"300 K": [368, 180, 46, null], "600 K": [456, 261, 92, null], "900 K": [504, 310, 127, 0]}, "seebeck_coefficient_by_axis_microvolt_per_K": {"a": {"300 K": [414, 222, 73, null], "600 K": [505, 309, 134, null], "900 K": [554, 370, 189, 106]}, "c": {"300 K": [414, 223, 72, null], "600 K": [507, 311, 137, null], "900 K": [545, 367, 183, 56]}}, "conductivity_over_relaxation_time_1e18_per_ohm_m_s": {"300 K": [0.051, 0.51, 4.9, null], "600 K": [0.05, 0.49, 4.8, null], "900 K": [0.049, 0.48, 4.6, 39]}, "conductivity_over_relaxation_time_by_axis_1e18_per_ohm_m_s": {"a": {"300 K": [0.054, 0.53, 5.1, null], "600 K": [0.052, 0.51, 4.9, null], "900 K": [0.05, 0.49, 4.8, 44]}, "c": {"300 K": [0.047, 0.47, 4.5, null], "600 K": [0.046, 0.46, 4.5, null], "900 K": [0.045, 0.44, 4.3, 29]}}, "undoped_seebeck_coefficient_microvolt_per_K": {"600 K": -26, "900 K": -8}, "undoped_seebeck_coefficient_with_scattering_by_density_of_states_microvolt_per_K": {"600 K": 769, "900 K": 541}, "undoped_seebeck_coefficient_by_axis_microvolt_per_K": {"a": {"600 K": 83, "900 K": 70}, "c": {"600 K": -216, "900 K": null}}, "undoped_conductivity_over_relaxation_time_1e18_per_ohm_m_s": {"600 K": 0.00012, "900 K": 0.0087}, "undoped_conductivity_over_relaxation_time_by_axis_1e18_per_ohm_m_s": {"a": {"600 K": 0.00012, "900 K": 0.0083}, "c": {"600 K": 0.00013, "900 K": 0.0095}}, "undoped_carriers_of_each_sign_per_cm3": {"600 K": 1300000000000000.0, "900 K": 9.9e+16}, "fermi_level_below_the_valence_band_top_eV": {"300 K": [-0.06, 0.01, 0.14, null], "600 K": [-0.17, -0.05, 0.12, null], "900 K": [-0.31, -0.13, 0.09, 0.48]}, "conductivity_mass_in_electron_masses": {"300 K": [0.55, 0.55, 0.58, null], "600 K": [0.57, 0.57, 0.59, null], "900 K": [0.59, 0.59, 0.61, 0.73]}, "seebeck_mass_in_electron_masses": {"300 K": [0.54, 0.54, 0.54, null], "600 K": [0.55, 0.55, 0.57, null], "900 K": [0.58, 0.59, 0.62, 1.1]}, "highest_power_factor_over_relaxation_time_1e10_W_per_m_K2_s": {"300 K": 5.1, "600 K": 18, "900 K": 34}, "doping_at_that_power_factor_per_cm3": {"300 K": 9e+20, "600 K": 1e+21, "900 K": 1e+21}, "seebeck_coefficient_at_that_power_factor_microvolt_per_K": {"300 K": 37, "600 K": 68, "900 K": 93}, "with_a_coefficient_of_at_least_100_microvolt_per_K": {"highest_power_factor_over_relaxation_time_1e10_W_per_m_K2_s": {"300 K": 3.0, "600 K": 8.8, "900 K": 29}, "doping_at_that_power_factor_per_cm3": {"300 K": 4e+19, "600 K": 2e+20, "900 K": 7e+20}, "seebeck_coefficient_at_that_power_factor_microvolt_per_K": {"300 K": 130, "600 K": 101, "900 K": 100}}, "gap_of_these_bands_eV": 1.14}, "ground_state": {"method": "r²SCAN", "program": "dft", "energy_above_hull_meV_per_atom": 0, "magnetic_order": "none"}, "notes_on_the_results": {"notes": ["The bands are r²SCAN's, corrected by a fit to HSE06's own levels at 50 k-points. Near the edges the fit misses a point that is left out of it by about 1 meV, on average.", "The bands have a gap of 1.14 eV, against a gap of 0.82 eV in r²SCAN with spin–orbit coupling.", "The sums count the calculated bands' states within 1.2 eV of the band edges, with BoltzTraP2's limit on the Fermi function's argument (fd._FD_XMAX) set to 60. For the second set, our script finds the mean squared velocity at each energy in bins of 0.005 meV, on up to eight randomly shifted k-meshes.", "BoltzTraP2 interpolated the bands from 347 k-points that symmetry leaves distinct, and misses further points near the edges by about 1 meV. The crystal's lattice planes lie up to 12.9 Å apart, so each k-point near a band edge was put on a line of 12 across the zone, at right angles to those planes. As a check, the sums were repeated with lines of half as many, and with a Fourier series that is smoother from one line to the next, each time with other random shifts. That changes the given tables of Seebeck coefficients and conductivities by 5% or less, with a coefficient's size taken as at least 86 μV/K and at most 500. Any that it changes by over 5%, or doesn't give, is null, as is an axis's coefficient wherever its conductivity is. So is any mass or power factor that rests on one, or itself changes by over 10%, or whose best doping isn't settled.", "The undoped crystal's own electrons and holes change the coefficient by 10 μV/K or more up to 10¹⁸ per cm³ at 900 K, and the second set's often at heavier doping and lower temperature too. Those values hang on the gap, and on giving electrons and holes the same relaxation time.", "The undoped values hang on the gap, and the coefficient above all on the assumption that electrons and holes have the same relaxation time. At 600 and 900 K the two sets disagree even in its sign, so the bands alone don't settle it. At 600 and 900 K they hold only for a perfect crystal, since a real one's defects can outnumber so few carriers. At 300 K so few carriers cross the gap that they aren't given.", "A Seebeck coefficient is also null where the Fermi level would lie over 0.5 eV beyond the gap, which wasn't calculated.", "The highest power factor is sought among the dopings of 10¹⁷ to 10²¹ per cm³ that give the coefficient the carriers' own sign, and leave the Fermi level within 0.5 eV of the gap. At 300, 600 and 900 K it is still rising at one of those limits. At 300, 600 and 900 K its coefficient is under 100 μV/K in size, so the carriers' own conduction of heat would leave a poor thermoelectric.", "The remaining notes are on the crystal's structure and ground state.", "At its size, the gap in r²SCAN is typically 20 to 40% too narrow, by our tests, and can be under half the real one."]}, "run_times": {"this_property": ["r²SCAN+SOC single point with band energies, 5 runs (8 atoms, 243 k-points): from 6 s (bands at 17 k-points) to 12 s (bands at 104 k-points) on 16 vCPUs (AMD EPYC), summing to 39 s.", "Gaussian-process model of a hybrid's correction to the bands, 3 runs: 1 to 2 s each on 4 vCPUs (AMD EPYC), summing to 4 s.", "HSE06+SOC single point with band energies, 2 runs (8 atoms, 72 k-points, light settings): 56 s (bands at 20 k-points) and 58 s (bands at 16 k-points) on 16 vCPUs (AMD EPYC).", "r²SCAN+SOC single point with band energies, 2 runs (8 atoms, 243 k-points): 12 s (bands at 115 k-points) and 12 s (bands at 114 k-points) on 16 vCPUs (Intel Xeon).", "BoltzTraP2, band interpolation and Boltzmann transport, 3 runs (8 atoms, 9 bands): from 17 s (248 irreducible k-points) to 20 s (347 irreducible k-points) on 4 vCPUs (AMD EPYC), summing to 55 s.", "Together these used 51 vCPU-minutes."]}}